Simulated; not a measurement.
{"formula": "Cs2Li2UTe4", "space_group": "C2/m", "property": "electric field gradients and quadrupole couplings", "method": {"name": "r²SCAN+rVV10", "program": "dft", "known_error": "In our tests on 74 crystals, none a known magnet or with a U, 83 quadrupole couplings lay typically 10% from the measured ones, but small ones can be far off, and in four salts with nearly degenerate d orbitals Fe's Mössbauer splittings were mostly 1.6 to 3 times too large."}, "notes": ["The gradients are for atoms at rest. Vzz is the tensor's principal value of largest size. A coupling is the size of eQVzz/h, for the isotope's tabulated quadrupole moment Q (Stone, IAEA, INDC(NDS)-0833, 2021). A site's number counts its element's sites in the structure's order.", "Spin–orbit coupling is left out, which can move the gradients at and beside U and Te. In our tests it moved some heavy elements' by next to nothing, and Bi's in Bi₂Se₃ by over half.", "The gradients are those of the magnetic state, whose order, uneven filling of the orbitals or slight distortion can give a site a gradient or an asymmetry that the structure's symmetry forbids. Where it makes a site's atoms differ, the largest is given. An NQR line leaves out the hyperfine field of that order, which would split it.", "The remaining notes are on the crystal's structure and ground state.", "A partly filled 5f shell has several states in r²SCAN, and a calculation can end in one that is up to 0.1 eV per atom above the lowest, with another gap and another ranking of the magnetic orders. In our tests, r²SCAN's volumes for metals with moments on uranium ran from 4% too small to 7% too large.", "With spin–orbit coupling a gap in r²SCAN+rVV10 is usually too narrow, so it needn't be nearer the real one than the gap without.", "r²SCAN+rVV10 can choose the wrong magnetic order, or give one to a crystal that really has none."], "caution": "Some of these results are doubtful; see the notes after them.", "values": {"sites": {"Cs": {"Vzz_1e21_V_per_m2": -4.67, "asymmetry": 0.1, "isotope": "133Cs", "quadrupole_coupling_size_MHz": 0.387, "highest_NQR_line_MHz": 0.083}, "Li": {"Vzz_1e21_V_per_m2": -0.035, "asymmetry": 0.51, "Vzz_axis": "along b", "isotope": "7Li", "quadrupole_coupling_size_MHz": 0.034, "highest_NQR_line_MHz": 0.018}, "U": {"Vzz_1e21_V_per_m2": null}, "Te1": {"Vzz_1e21_V_per_m2": -4.65, "asymmetry": 0.66}, "Te2": {"Vzz_1e21_V_per_m2": null}}}, "structure": {"cell": {"a": 16.732, "b": 4.606, "c": 8.731, "beta": 108.88}, "sites": [["Cs", "4i", 0.1367, 0, 0.5639], ["Li", "4i", 0.3196, 0, 0.0138], ["U", "2a", 0, 0, 0], ["Te", "4i", 0.192, 0, 0.164], ["Te", "4i", 0.4845, 0, 0.227]], "relaxed_in": "r²SCAN+rVV10", "starting_structure": "a calculated one from the Alexandria database"}, "ground_state": {"method": "r²SCAN+rVV10", "program": "dft", "energy_above_hull_meV_per_atom": 0, "magnetic_order": "antiferromagnetic", "kind_of_order_is_decided_in_this_method": false}, "notes_on_the_results": {"notes": ["In 10²¹ V/m², Vzz comes out as +4.87 (asymmetry 0.02) at U. That isn't given as a value, since the f shell may be partly filled, and this calculation can't be relied on for which of its orbitals are filled.", "In 10²¹ V/m², Vzz comes out as −2.57 (asymmetry 0.80) at Te2. That isn't given as a value, since it changes much with the k-points.", "Where the asymmetry is near 1, Vzz's sign and axis say little.", "The remaining notes are on the crystal's structure and ground state.", "The ground state's moments on uranium are the spins alone, without the orbital moments that spin–orbit coupling brings. The real moments on uranium, and their order, may be quite different, and in many such metals they vanish.", "The magnetic order is undecided, since the lowest states are too close to rank with confidence.", "In r²SCAN+rVV10, a gap as narrow as this crystal's is often half the real one, or less."]}, "run_times": {"this_property": ["r²SCAN+rVV10 single point with electric field gradients, 2 runs (18 atoms, spin-polarised): 3.3 min (144 k-points) and 6.8 min (400 k-points) on 16 vCPUs (Intel Xeon)."]}}